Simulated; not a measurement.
{"formula": "Pd6AgAu5", "space_group": "P2/m", "property": "Mössbauer parameters", "of": {"nucleus": "197Au"}, "method": {"name": "r²SCAN", "program": "dft", "known_error": "Those of linear gold(I) were 11 to 38% too small, and those of square-planar gold(III) up to 1.9 mm/s off, most of all where the measured one is near zero."}, "notes": ["Spin–orbit coupling is left out, which can move the gradients at and beside Au. In our tests it moved some heavy elements' by next to nothing, and Bi's in Bi₂Se₃ by over half.", "Where the asymmetry is near 1, the signs and Vzz's axis say little."], "caution": "Some of these results are doubtful; see the notes after them.", "values": {"sites": {"Au1": {"isomer_shift_mm_per_s": null, "quadrupole_splitting_mm_per_s": 0.39, "Vzz_1e21_V_per_m2": 3.59, "asymmetry": 0.39, "Vzz_axis": "along b (towards a neighbouring Ag)"}, "Au2": {"isomer_shift_mm_per_s": null, "quadrupole_splitting_mm_per_s": 0.25, "Vzz_1e21_V_per_m2": 2.11, "asymmetry": 0.84, "Vzz_axis": "along its bonds to Ag and Au"}, "Au3": {"isomer_shift_mm_per_s": null, "quadrupole_splitting_mm_per_s": -0.09, "Vzz_1e21_V_per_m2": -0.79, "asymmetry": 0.55, "Vzz_axis": "at 45° to its shortest bond (to Pd)"}}}, "structure": {"cell": {"a": 4.905, "b": 5.681, "c": 6.943, "beta": 90.28}, "sites": [["Pd", "2i", 0, 0.2501, 0], ["Pd", "4o", 0.3328, 0.2499, 0.6662], ["Ag", "1d", 0.5, 0, 0], ["Au", "1e", 0.5, 0.5, 0], ["Au", "2m", 0.1667, 0, 0.3319], ["Au", "2n", 0.1671, 0.5, 0.3319]], "relaxed_in": "r²SCAN", "starting_structure": "a calculated one from the Alexandria database"}, "ground_state": {"method": "r²SCAN", "program": "dft", "energy_above_hull_meV_per_atom": 12, "magnetic_order": "none"}, "notes_on_the_results": {"notes": ["The parameters are for atoms at rest. Velocities are for the γ ray of 77.3 keV. The splitting has the sign of eQVzz, for the ground level's tabulated quadrupole moment Q of +547 mb (Stone, IAEA, INDC(NDS)-0833, 2021). A site's number counts its element's sites in the structure's order.", "At Au1 the isomer shift comes out as +0.48 mm/s.", "At Au1, a coarser mesh of k-points changes the quadrupole splitting by 0.03 mm/s.", "At Au2 the isomer shift comes out as +0.47 mm/s.", "At Au2, a coarser mesh of k-points changes the quadrupole splitting by 0.02 mm/s.", "At Au3 the isomer shift comes out as +0.28 mm/s.", "At Au3, a coarser mesh of k-points changes the quadrupole splitting by 0.02 mm/s.", "By Löwdin's projections in the DFT code, Au1's d orbitals hold 9.74 electrons, and dxy + dx²−y² − (dxz + dyz)/2 − dz² is −0.01, with z along the axis of Vzz; Au2's d orbitals hold 9.73 electrons, and dxy + dx²−y² − (dxz + dyz)/2 − dz² is 0.00, with z along the axis of Vzz; Au3's d orbitals hold 9.73 electrons, and dxy + dx²−y² − (dxz + dyz)/2 − dz² is −0.02, with z along the axis of Vzz. These counts move charge from anions to cations, so they compare only between sites with like neighbours, and to about 0.03 electron. A positive imbalance makes Vzz more positive, but uneven p orbitals, which aren't counted, often outweigh it.", "The isomer shift is against a source in Pt, from the density at the nucleus by a straight line that is fitted to the measured shifts of 12 sites. It misses those by nearly a fifth of their range, so the shift isn't given as a value."]}, "run_times": {"this_property": ["r²SCAN single point with electric field gradients (12 atoms, 972 k-points): 29 s on 16 vCPUs (Intel Xeon).", "r²SCAN single point with electric field gradients on a coarser k-mesh as a check (12 atoms, 420 k-points): 90 s on 4 vCPUs (Intel Xeon).", "r²SCAN single point (12 atoms, 420 k-points): 25 s on 16 vCPUs (AMD EPYC).", "Together these used 20 vCPU-minutes."]}}